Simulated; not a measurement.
{"formula": "SrMgSn3", "space_group": "I-4m2", "property": "orbital make-up of the electronic states", "method": {"name": "r²SCAN, with Löwdin's projections of the states", "program": "our DFT code", "known_error": "In our tests on 61 crystals, our DFT code and VASP agreed within 0.05 eV on a centre and 1 point on a share nine times in ten, but another choice of orbitals often changes a share by 10 to 60% of itself, and typically moves a centre by 0.1 eV, or by 0.3 for an early metal's d and 0.7 for a metal's p."}, "notes": ["Our DFT code projects the states on free atoms' orbitals, made orthogonal by Löwdin's method, and our own script averages over energy, so counts and shares are approximate.", "A shell's centre is the mean energy of the middle 80% of its filled states, over all its element's atoms, and its marks are the means around their 10% and 90% points. Its count includes its share of the bonds, so a formally empty shell has one too.", "Energies are from the Fermi level, and states are counted down to −17 eV. A shell may have gaps between its marks, so its centre is a mean and needn't be a level. Weight in a distant band can pull a mark far out, and the centre too.", "Densities of states are of both spins, and are converged to about 5%, except beside narrow peaks and in dips. Those at the Fermi level are averaged over about 0.1 eV, so beside a steep edge they take in its tail.", "The rest of the states lies in shells that aren't named, such as most elements' outer s, or in no orbital, as between the atoms. Most metals' empty p shells aren't projected on, so their neighbours' counts and shares take in part of that weight.", "The empty d shell of Sr is projected on for the shares, and not for the counts.", "The d shell of Sr is wide enough to take in part of the neighbours' states, so its weight at the Fermi level can be too high.", "These states are calculated without spin–orbit coupling, which would split Sn 5p.", "The remaining notes are on the crystal's structure and ground state.", "r²SCAN puts grey tin, the reference for Sn, about 0.1 eV per atom too far below white tin, the metal (against the real difference in Mehl et al., arXiv:2010.07168). So a metal's formation energy can be about 0.1 eV too high for each Sn atom, as our fit to measured intermetallics also finds, with a wide scatter. That changes its energy above the hull only where elemental Sn is a competing phase."], "values": {"filled_shells": {"Sn 5s": {"electrons_per_atom": 1.6, "centre_eV": -7.36, "lower_mark_eV": -9.8, "upper_mark_eV": -2.2}, "Sn 5p": {"electrons_per_atom": 3.2, "centre_eV": -2.89, "lower_mark_eV": -6.9, "upper_mark_eV": -0.7}}, "states_at_the_fermi_level_per_eV_per_atom": 0.44, "mean_states_per_eV_per_atom_in_ranges_from_the_fermi_level": {"−1.5 to 0 eV": 0.41, "−0.3 to 0 eV": 0.34, "0 to 0.3 eV": 0.44, "0 to 1.5 eV": 0.51}, "shares_at_the_fermi_level_percent": {"Sn 5p": 53, "Sn 5s": 16, "Sr 4d": 16, "the rest": 14}, "states_at_the_fermi_level_per_eV_per_atom_of_its_element": {"Sr 4d": 0.35, "Sn 5s": 0.12, "Sn 5p": 0.38}}, "structure": {"cell": {"a": 4.622, "c": 13.95}, "sites": [["Sr", "2a", 0, 0, 0], ["Mg", "2c", 0, 0.5, 0.25], ["Sn", "2d", 0, 0.5, 0.75], ["Sn", "4e", 0, 0, 0.391]], "relaxed_in": "r²SCAN", "starting_structure": "a calculated one from the Alexandria database"}, "ground_state": {"method": "r²SCAN", "program": "our DFT code", "energy_above_hull_meV_per_atom": 104, "magnetic_order": "none"}, "notes_on_the_results": {"notes": ["Within 1.5 eV of the Fermi level the density of states, per eV and atom and averaged over about 0.1 eV, is highest (0.61) at +0.95 eV. Within 1.5 eV of the Fermi level it is lowest (0.30) at −0.30 eV."]}, "run_times": {"this_property": ["Our DFT code, r²SCAN single point with density of states, 2 runs (5 atoms, 8×8×8 k-mesh, 15×15×15 k-mesh for the density of states): 16 s each on 16 vCPUs (AMD EPYC).", "Of these, the runs added for the analysis of the shells (methods run: r²SCAN) used 4.3 vCPU-minutes.", "Of these, the runs added for the analysis of the Fermi level (methods run: r²SCAN) used 4.3 vCPU-minutes.", "A calculation may also rest on runs that weren't added for it."]}}